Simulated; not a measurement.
{"formula": "C7H8CuN4S2", "space_group": "P-1", "property": "Bader charges", "method": {"name": "r²SCAN+rVV10, with Bader's analysis of the density", "program": "our DFT code", "known_error": "In our tests on over 100 crystals, our DFT code's and VASP's mean charges of an element differed by 0.01 e in the median, and by about 0.3 e at most, in perchlorates, where our DFT code's match a calculation with all the electrons."}, "notes": ["Sites are numbered by element in the order of the structure's list, and are given only where an element's atoms differ by 0.05 e or more.", "A Bader charge is not an oxidation state: in a salt it's usually smaller, and in an alloy it also counts how the atoms share the space.", "Our own script averages the atoms' charges, and gives any maximum of the density on a bond between two like atoms of a non-metal or metalloid to those atoms.", "The remaining notes are on the crystal's structure and ground state.", "Without a U, the gap in r²SCAN+rVV10 of a compound with moments on an open d shell can be several times too narrow.", "r²SCAN+rVV10 can choose the wrong magnetic order, or give one to a crystal that really has none."], "structure": {"cell": {"a": 7.221, "b": 8.309, "c": 8.805, "alpha": 110.48, "beta": 91.15, "gamma": 106.84}, "sites": [["Cu", "2i", 0.0438, 0.3368, 0.0658], ["C", "2i", 0.1044, 0.2589, 0.714], ["C", "2i", 0.1897, 0.7807, 0.6854], ["C", "2i", 0.2096, 0.0091, 0.1185], ["C", "2i", 0.2527, -0.0179, 0.9543], ["C", "2i", 0.3289, 0.9024, 0.638], ["C", "2i", 0.392, 0.1119, 0.9154], ["C", "2i", 0.4311, 0.0708, 0.7552], ["N", "2i", 0.0329, 0.8886, 0.2869], ["N", "2i", 0.0826, 0.8738, 0.138], ["N", "2i", 0.1516, 0.819, 0.8388], ["N", "2i", 0.1684, 0.2529, 0.5718], ["H", "2i", 0.1191, 0.1342, 0.4718], ["H", "2i", 0.1061, 0.6483, 0.5973], ["H", "2i", 0.271, 0.36, 0.5628], ["H", "2i", 0.2786, 0.1373, 0.219], ["H", "2i", 0.3525, 0.862, 0.511], ["H", "2i", 0.4268, 0.5227, 0.2162], ["H", "2i", 0.469, 0.2413, 0.0109], ["H", "2i", 0.4593, 0.8295, 0.2763], ["S", "2i", 0.2074, 0.453, 0.8892], ["S", "2i", 0.2673, 0.4912, 0.2919]], "relaxed_in": "r²SCAN+rVV10", "starting_structure": "a measured one from the Crystallography Open Database"}, "values": {"mean_charges_e": {"Cu": 0.87, "C": 0.38, "N": -1.06, "H": 0.18, "S": -0.35}, "charges_of_unlike_sites_e": {"C1": 1.05, "C2": 0.55, "C3": 0.6, "C4": 0.5, "C5": -0.01, "C6": -0.02, "C7": -0.03, "N1": -0.76, "N2": -0.84, "N3": -1.32, "N4": -1.31, "H1": 0.5, "H2": 0.09, "H3": 0.46, "H4": 0.12, "H5": 0.09, "H6": -0.04, "H7": 0.1, "H8": 0.09, "S1": -0.23, "S2": -0.48}, "mean_basin_volumes_Å3": {"Cu": 11.8, "C": 9.3, "N": 13.5, "H": 5.5, "S": 29.0}}, "ground_state": {"method": "r²SCAN+rVV10", "program": "our DFT code", "energy_above_hull_meV_per_atom": 217, "magnetic_order": "antiferromagnetic"}, "run_times": {"this_property": ["Our DFT code, r²SCAN+rVV10 single point with Bader charges (88 atoms, 48 k-points, spin-polarised): 4.6 min on 16 vCPUs (AMD EPYC)."]}}